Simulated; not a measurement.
{"formula": "InVF6", "space_group": "Fm-3m", "property": "orbital make-up of the electronic states", "method": {"name": "r²SCAN+U (U = 1 eV on V), with Löwdin's projections of the states", "program": "our DFT code", "known_error": "In our tests on eleven compounds of Cr to Ni, VASP's U, which acts on other orbitals than our DFT code's, gave the d states 1 to 9 points more of the valence edge, in one made the lowest empty state another band's, and moved the d states' centre up by up to 0.4 eV and the anion's p down by up to 0.6 in the five where those were compared, while another choice of orbitals often changes a share by 10 to 60% of itself."}, "notes": ["Our DFT code projects the states on free atoms' orbitals, made orthogonal by Löwdin's method, and our own script averages over energy, so counts and shares are approximate.", "A shell's centre is the mean energy of the middle 80% of its filled states, over all its element's atoms, and its marks are the means around their 10% and 90% points. Its count includes its share of the bonds, so a formally empty shell has one too.", "What a shell has below the lowest energy that is counted, as in the 2s bands of N, O and F, is left out, so its count can be short.", "Energies are from the valence-band top, and states are counted down to −12 eV, or −17 for In 5s. A shell may have gaps between its marks, so its centre is a mean and needn't be a level. Weight in a distant band can pull a mark far out, and the centre too.", "The U lowers the filled states of the shell that it acts on and raises the empty ones, so these figures depend on its size.", "The shares of the highest filled and the lowest empty state are means over any states that are degenerate with them. Those within 0.3 eV can differ, since a flatter band nearby can outweigh that state.", "The rest of the states lies in shells that aren't named, such as most elements' outer s, or in no orbital, as between the atoms. Most metals' empty p shells aren't projected on, so their neighbours' counts and shares take in part of that weight.", "These states are calculated without spin–orbit coupling, which would split In 5p.", "The remaining notes are on the crystal's structure and ground state.", "In our tests on five chlorides and bromides, the gap in r²SCAN with a U was up to 1.5 eV too narrow. We have tested no fluoride, whose gap may be several eV too narrow.", "r²SCAN+U can choose the wrong magnetic order, or give one to a crystal that really has none."], "caution": "The crystal's structure or ground state is in some doubt; see the notes after the results.", "structure": {"cell": {"a": 8.011}, "sites": [["In", "4a", 0, 0, 0], ["V", "4b", 0.5, 0.5, 0.5], ["F", "24e", 0.258, 0, 0]], "relaxed_in": "r²SCAN+U (U = 1 eV on V)", "starting_structure": "a calculated one from the Alexandria database"}, "values": {"filled_shells": {"In 5s": {"electrons_per_atom": 0.4, "centre_eV": -7.76, "lower_mark_eV": -8.0, "upper_mark_eV": -7.1}, "In 5p": {"electrons_per_atom": 0.5, "centre_eV": -5.79, "lower_mark_eV": -6.6, "upper_mark_eV": -4.0}, "V 3d": {"electrons_per_atom": 2.9, "centre_eV": -2.3, "lower_mark_eV": -6.2, "upper_mark_eV": -0.1}, "F 2p": {"electrons_per_atom": 5.6, "centre_eV": -4.59, "lower_mark_eV": -6.6, "upper_mark_eV": -3.6}}, "shares_within_0.3_eV_of_the_valence_band_top_percent": {"V 3d": 79, "F 2p": 19, "In 5p": 1, "the rest": 2}, "shares_within_0.3_eV_of_the_conduction_band_bottom_percent": {"V 3d": 88, "F 2p": 10, "In 5p": 1, "the rest": 1}, "shares_of_the_highest_filled_state_percent": {"V 3d": 78, "F 2p": 21, "the rest": 1}, "shares_of_the_lowest_empty_state_percent": {"V 3d": 88, "F 2p": 8, "In 5p": 2, "the rest": 1}, "other_spins_edge_below_the_valence_band_top_eV": 3.27, "other_spins_edge_above_the_conduction_band_bottom_eV": 1.25, "top_and_bottom_have_opposite_spins": false}, "ground_state": {"method": "r²SCAN+U", "program": "our DFT code", "energy_above_hull_meV_per_atom": 24, "magnetic_order": "ferromagnetic", "kind_of_order_is_decided_in_this_method": false}, "notes_on_the_results": {"notes": ["The remaining notes are on the crystal's structure and ground state.", "The magnetic order is undecided, since the lowest states are too close to rank with confidence.", "The gap depends on the order: in r²SCAN+U and on the same k-points, another state, with opposed spins and no net moment, has a gap that is 0.10 eV wider.", "The electrons with a U may settle in several states, and this is the lowest that a search found in this cell."]}, "run_times": {"this_property": ["Our DFT code, r²SCAN+U single point with density of states (8 atoms, 6×6×6 k-mesh, 12×12×12 k-mesh for the density of states, spin-polarised): 17 s on 16 vCPUs (AMD EPYC)."]}}